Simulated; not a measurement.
{"formula": "NaAsSe2", "space_group": "Pbca", "property": "the gap and the moments in HISS, a hybrid with two range separations", "method": {"name": "a middle-range hybrid, starting from the crystal as relaxed in r²SCAN+rVV10", "program": "dft", "run_in": "HISS", "in_general": "HISS has exact exchange only at middle range (Lucero et al., 2012). Spin–orbit coupling and zero-point motion are left out. Allowing for those, in our tests it usually beat HSE06 in main-group semiconductors above 1.5 eV (tetrahedral ones mostly within 0.3), copper and silver halides, and wide-gap ionic crystals, though there it stays too narrow. Narrower gaps were too wide, and transition-metal oxides' by up to 3 eV. The DFT code gives the levels and the moments, and our own scripts find the band edges among them.", "caveats": ["The authors of HISS fitted its three parameters partly to the band gaps of a small set of solids, and this crystal may have been among them."]}, "notes": ["The DFT code calculated the crystal as relaxed in r²SCAN+rVV10, with no atom moved, in HISS, which has exact exchange only at middle range, on PBE: at most 36%, where two electrons are 0.8 Å apart, and none where they meet or are far apart."], "structure": {"cell": {"a": 5.81, "b": 24.042, "c": 11.817}, "sites": [["Na", "8c", 0.2171, 0.2509, 0.1239], ["Na", "8c", 0.2384, 0.4985, 0.6248], ["As", "8c", 0.2083, 0.6089, 0.8548], ["As", "8c", 0.242, 0.142, 0.3547], ["Se", "8c", 0.1643, 0.1253, 0.1518], ["Se", "8c", 0.2168, 0.238, 0.3737], ["Se", "8c", 0.2147, 0.1249, 0.6517], ["Se", "8c", 0.2384, 0.513, 0.8745]], "relaxed_in": "r²SCAN+rVV10", "starting_structure": "a measured one from the Crystallography Open Database"}, "values": {"band_gap_by_HISS_in_eV": 1.81, "excess_of_the_least_direct_gap_over_the_band_gap_by_HISS_in_eV": 0}, "notes_on_the_results": {"notes": ["Band gap (HISS): 1.81 eV, direct, at Γ. r²SCAN+rVV10's own gap is 1.26 eV, and direct."]}, "run_times": {"this_calculation": ["HISS single point with band energies (64 atoms, 4 k-points, bands at 3 k-points): 64 min on 32 vCPUs (Intel Xeon)."]}}